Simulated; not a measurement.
{"formula": "CaCoN3", "space_group": "C2/m", "property": "surface energy and band edges", "of": {"face": "(0 1 0)", "termination": "half a plane of CaCoN3, with CaCoN3 at 1.84 Å beneath it as cut"}, "method": {"name": "r²SCAN on a slab", "program": "dft"}, "notes": ["The cut leaves half of one plane on each side, and a face that ends in a whole plane can have very different values.", "The cut breaks 10.0 Ca–N (2.39 to 2.58 Å) bonds per nm², for the two new faces together.", "The slab is bare and stoichiometric. A learned potential (PET-OMat) chose its cut and starting positions, from which r²SCAN relaxed it, with its middle held.", "The remaining notes are on the crystal's structure and ground state.", "r²SCAN can choose the wrong magnetic order, or give one to a crystal that really has none."], "caution": "Some of these results are doubtful; see the notes after them.", "values": {"surface_energy_J_per_m2": null, "ionisation_energy_eV": null, "electron_affinity_eV": null}, "structure": {"cell": {"a": 11.216, "b": 3.69, "c": 7.451, "beta": 107.27}, "sites": [["Ca", "4i", 0.1752, 0, 0.3034], ["Co", "4i", 0.4557, 0, 0.3474], ["N", "4i", 0.3524, 0, 0.9481], ["N", "4i", 0.3769, 0, 0.5298], ["N", "4i", 0.3906, 0, 0.1108]], "relaxed_in": "r²SCAN", "starting_structure": "a calculated one from the Open Quantum Materials Database", "slab": {"atoms": 180, "thickness_A": 16.6, "surface_cell": {"a": 7.45, "b": 21.43, "gamma": 87.9}}}, "ground_state": {"method": "r²SCAN", "program": "dft", "energy_above_hull_meV_per_atom": 29, "magnetic_order": "antiferromagnetic"}, "notes_on_the_results": {"notes": ["Those differ slightly, which adds to the error of any difference between the runs, and can by itself fail a check.", "The slab, or the cell that it's set against, may not have kept the crystal's state of spins and orbitals. So its figures are unreliable, and none is given as a value.", "The remaining notes are on the crystal's structure and ground state.", "Without a U, the gap in r²SCAN of a compound with moments on an open d shell can be several times too narrow."], "on_the_method": {"known_error": "None applies, since it gives no value."}}, "run_times": {"this_property": ["The learned potential PET-OMat, first guess at the structure, which DFT may not use (20 atoms): 10 s on 4 vCPUs (AMD EPYC).", "The learned potential PET-OMat, screening and relaxations of candidate slabs, 5 runs: from 13 s (at most 96 atoms) to 9.1 min (at most 96 atoms, 10 faces) on 16 vCPUs, summing to 24 min.", "r²SCAN relaxation in a fixed cell, 8 runs (spin-polarised, cell with vacuum): from 97 s (40 atoms, 12 k-points, 10 steps) to 17 min (120 atoms, 6 k-points, 8 steps) on 16 vCPUs (Intel Xeon), summing to 77 min.", "r²SCAN relaxation in a fixed cell (180 atoms, 10 k-points, spin-polarised, cell with vacuum, 7 steps): 17 min on 32 vCPUs (Intel Xeon).", "r²SCAN single point, 15 runs (spin-polarised): from 9 s (20 atoms, 100 k-points) to 25 min (180 atoms, 24 k-points, cell with vacuum) on 16 vCPUs, summing to 77 min.", "r²SCAN single point with band energies, 4 runs (spin-polarised): from 16 s (20 atoms, 36 k-points, bands at 1 k-point) to 4.1 min (60 atoms, 20 k-points, bands at 29 k-points, cell with vacuum) on 16 vCPUs, summing to 8.3 min.", "HSE06 single point with band energies (20 atoms, 36 k-points, bands at 6 k-points, spin-polarised): 83 s on 16 vCPUs (Intel Xeon).", "HSE06 single point, 2 runs (spin-polarised, cell with vacuum): 7.3 min (40 atoms, 9 k-points) and 8.4 min (80 atoms, 4 k-points) on 16 vCPUs (Intel Xeon).", "HSE06 single point (120 atoms, 3 k-points, spin-polarised, cell with vacuum): 27 min on 32 vCPUs (Intel Xeon).", "r²SCAN relaxation in a fixed cell (120 atoms, 6 k-points, spin-polarised, cell with vacuum, 10 steps): 3.9 h on 16 vCPUs (Intel Xeon).", "HSE06 single point, with its SCF unconverged, 2 runs (120 atoms, 3 k-points, spin-polarised, cell with vacuum): 49 to 85 min each on 32 vCPUs (Intel Xeon).", "Together these used 212 vCPU-hours.", "These runs were for 4 cuts of its faces together."]}}